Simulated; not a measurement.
{"formula": "ScCo6As4", "space_group": "P-6m2", "property": "magnetic moments under pressure", "method": {"name": "r²SCAN, from cells of slightly less and more volume with the shape and atoms relaxed, at 0 K", "program": "dft", "known_error": "In our tests of r²SCAN on three strongly magnetic metals, the net moment's fall with pressure was within 12% of the measured one in two of them, but three times too small in YFe₂, and in 29 crystals whose d ln m/d ln V was 1 or more, another meta-GGA found no magnetic order in half, and typically differed by a factor of two in the rest."}, "notes": ["The remaining notes are on the crystal's structure and ground state.", "r²SCAN puts the magnetic metals Cr, Fe and Co too low in energy beside many of their compounds, so one that has been made can seem unstable, most of all where that element is among its competing phases.", "A non-collinear magnetic order, of which none was calculated, may be lower.", "r²SCAN can give a metal moments that are too large, or that the real one lacks, and can choose the wrong order."], "caution": "The crystal's structure or ground state is in some doubt; see the notes after the results.", "values": {"log_moment_slope_with_log_volume": 3.06, "hydrostatic_bulk_modulus_GPa": 160}, "structure": {"cell": {"a": 6.761, "c": 3.585}, "sites": [["Sc", "1a", 0, 0, 0], ["Co", "3j", 0.5345, 0.4655, 0], ["Co", "3k", 0.2015, 0.7985, 0.5], ["As", "1c", "1/3", "2/3", 0], ["As", "3k", 0.8154, 0.1846, 0.5]], "relaxed_in": "r²SCAN", "starting_structure": "a calculated one, made by putting other elements into a structure from the Materials Project or the Crystallography Open Database and relaxing it with the learned potential PET-OMat"}, "ground_state": {"method": "r²SCAN", "program": "dft", "energy_above_hull_meV_per_atom": 58, "magnetic_order": "antiferromagnetic"}, "notes_on_the_results": {"notes": ["With 2% less and more volume (steps of 0.02 in ln V), and the shape and atoms relaxed, in the same magnetic order, the pressure changes by +3.40 and −3.00 GPa, which is a bulk modulus of 160 GPa. Each 1% of volume changes a by 0.32% and c by 0.36%.", "The integral of the spin density's size, which is 0.52 μB per atom, changes by −5.74% when squeezed and by +6.48% when stretched, so d ln m/d ln V is 3.06.", "The remaining notes are on the crystal's structure and ground state.", "In its magnetic order, a distortion shifts atoms by up to 0.02 Å, which is averaged out in the structure that is given."]}, "run_times": {"this_property": ["r²SCAN relaxation in a fixed cell, 6 runs (22 atoms, 300 k-points, spin-polarised): from 65 s (2 steps) to 2.6 min (4 steps) on 16 vCPUs, summing to 9.5 min."]}}